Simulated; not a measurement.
{"formula": "Be3Al2Si6O18", "space_group": "P6/mcc", "property": "large polarons", "method": {"name": "r²SCAN, by Fröhlich's model and Feynman's solution of it, from the band masses, the Born charges and the vibrations at Γ", "program": "dft", "known_error": "In our tests on six simple semiconductors and halides, the electrons' coupling lay within 20% of the value that follows from measurements in five (listed by Devreese, arXiv:cond-mat/0004497) and was half of it in CuCl (whose measured phonon we took from memory), and holes, edges of d or f bands and compounds of Pb, Bi or Po weren't tested."}, "notes": ["Masses are in electron masses, at the polar phonons' energy from each band edge, and α is the Fröhlich coupling. The model leaves out short-range forces, which can trap a carrier whatever its α.", "The remaining notes are on the crystal's structure and ground state.", "The gap in r²SCAN is typically 20 to 30% too narrow, by our tests."], "values": {"electron_frohlich_coupling": 1.89, "electron_polaron_binding_meV": 207, "electron_polaron_mass_m_e": 0.79, "hole_frohlich_coupling": 4.69, "hole_polaron_binding_meV": 540, "hole_polaron_mass_m_e": null, "mean_longitudinal_polar_phonon_meV": 107}, "structure": {"cell": {"a": 9.215, "c": 9.212}, "sites": [["Be", "6f", 0.5, 0, 0.25], ["Al", "4c", "1/3", "2/3", 0.25], ["Si", "12l", 0.1157, 0.3881, 0], ["O", "12l", 0.0738, 0.7633, 0], ["O", "24m", 0.1453, 0.4991, 0.1454]], "relaxed_in": "r²SCAN", "starting_structure": "a measured one from the Crystallography Open Database"}, "ground_state": {"method": "r²SCAN", "program": "dft", "energy_above_hull_meV_per_atom": 0, "magnetic_order": "none"}, "notes_on_the_results": {"notes": ["ε∞ is 2.42 and ε₀ is 5.26, and 1/ε∞ − 1/ε₀, as a mean over directions, is 0.223. The longitudinal polar modes that screen most lie between 66 and 160 meV.", "Electrons, at Γ: the conductivity mass is 0.55, and α uses ⟨√m⟩² = 0.54. Summed over the polar modes, α is 1.89, and with a mean phonon of 107 meV the length √(ħ/2mω) is 8.1 Å. The polaron is bound by 207 meV, and its mass is 0.79.", "Holes, at K: the conductivity mass is 2.8, and α uses ⟨√m⟩² = 3.4. Summed over the polar modes, α is 4.69, and with a mean phonon of 107 meV the length √(ħ/2mω) is 3.2 Å. The polaron is bound by 540 meV, and its mass is 16. With the band's anisotropy, the coupling adds to the polaron's mass, to first order, as α = 6.85 would in a round band. By direction and band, the masses run from about 1.1 to 11 or more, so one mass stands for them only roughly. The polaron's mass counts as no value, since at so strong a coupling it rises steeply with any error in α, and the carrier may trap itself.", "Each band within 0.12 eV of an edge is calculated out to 0.4 Å⁻¹ from it, and interpolated smoothly between the calculated directions. The conductivity mass is from the carriers' mean squared speed in those bands, by Boltzmann's weights. Their kT is set to two fifths of the phonons' energy, so that a parabolic band's current would be carried at that energy.", "For the coupling and the range of masses, a band is taken as a parabola in each direction, which understates α and the polaron's mass where it flattens further out. Where it doesn't reach the phonons' energy, the parabola is fitted where it comes nearest to that, and is rough. In the coupling, a split-off band counts by its Boltzmann factor at 300 K, or is left out if it's over 0.04 eV away and flat in some direction. A polaron's mass is the conductivity mass times the factor that Feynman's whole solution gives for the ellipsoid that best fits its band."]}, "run_times": {"this_property": ["r²SCAN DFPT Γ-point phonons, permittivity and Born charges with their ground state (58 atoms, 3×3×3 k-mesh, further k-points of its own for the field's response): 3.9 min on 16 vCPUs (Intel Xeon).", "r²SCAN single point with band energies, 3 runs (58 atoms, 3×3×3 k-mesh): from 7 s (bands at 1 k-point) to 39 s (bands at 42 k-points) on 16 vCPUs, summing to 71 s.", "Together these used 81 vCPU-minutes."]}}